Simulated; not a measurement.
{"formula": "K2N2SO5", "space_group": "Pnma", "property": "band gap", "method": {"name": "HSE06, without phonons or spin–orbit coupling, but for the values that name the coupling", "program": "dft", "known_error": "In our tests on crystals other than halides to which it gave 4 to 6 eV, HSE06 missed 14 measured band gaps by 0.4 eV on average, nearly always too narrow, and 28 edges of absorption by as much, either way."}, "notes": ["Coordinates of k are in the reciprocal axes of the conventional cell."], "structure": {"cell": {"a": 9.887, "b": 8.058, "c": 7.058}, "sites": [["K", "8d", 0.1901, 0.0124, 0.0562], ["N", "4c", 0.032, 0.25, 0.4046], ["N", "4c", 0.4324, 0.25, 0.2142], ["S", "4c", 0.4936, 0.25, 0.8524], ["O", "4c", 0.1599, 0.25, 0.3631], ["O", "4c", 0.3465, 0.25, 0.8411], ["O", "4c", 0.47, 0.25, 0.3877], ["O", "8d", 0.0562, 0.0987, 0.7154]], "relaxed_in": "r²SCAN", "starting_structure": "a measured one from the Crystallography Open Database"}, "values": {"band_gap_eV": 4.6, "gap_type": "direct", "valence_top_at": "Γ", "conduction_bottom_at": "Γ", "least_direct_gap_eV": 4.6, "band_gap_with_spin_orbit_eV": 4.6}, "ground_state": {"method": "r²SCAN", "program": "dft", "energy_above_hull_meV_per_atom": 306, "band_gap_eV": 3.53, "magnetic_order": "none"}, "notes_on_the_results": {"notes": ["The conduction bands are as low at a point near k = (0, 0.33, 0), to within 0.01 eV.", "Spin–orbit coupling doesn't change the gap in r²SCAN on this structure, and so is taken not to change HSE06's."]}, "run_times": {"this_property": ["HSE06 single point with band energies (40 atoms, 12 k-points, bands at 8 k-points): 20 s on 16 vCPUs (AMD EPYC).", "r²SCAN+SOC single point with band energies (40 atoms, 24 k-points, with a search for the band edges over many further k-points): 71 s on 16 vCPUs (Intel Xeon).", "Together these used 24 vCPU-minutes.", "Of these, the runs added for a study of the band edges with spin–orbit coupling (methods run: r²SCAN+SOC) used 19 vCPU-minutes.", "A calculation may also rest on runs that weren't added for it."]}}